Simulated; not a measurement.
{"formula": "CaO2", "space_group": "C2/c", "property": "Seebeck coefficient against doping and temperature", "of": {"carriers": "holes"}, "method": {"name": "Boltzmann equation at a constant relaxation time, on HSE06's bands with spin–orbit coupling, as our own script fitted them to its levels and r²SCAN's", "program": "The DFT code and BoltzTraP2 26.3.1", "known_error": "In our only tests with gaps over 1 eV in r²SCAN, on three oxides and TiCoSb, whose gaps reach 2.2 eV, it fell short of all 14 measured coefficients, typically by a third."}, "notes": ["BoltzTraP2 interpolated the bands from 706 k-points that symmetry leaves distinct, and misses further points near the edges by about 1 meV.", "Each mass is that of one parabolic band with as many holes and the same conductivity or Seebeck coefficient.", "The values without an axis are for grains of all orientations side by side. In so low a symmetry the axes are the conductivity's principal ones, which are found anew at each doping and temperature.", "While one sign of carrier conducts, the coefficient depends on how the relaxation time changes with energy, and not on its length. The second set of values has scattering in proportion to the density of states, which in doped crystals missed measurements by more, nearly always falling short, and sometimes had the wrong sign.", "Doping only moves the Fermi level in the static crystal's bands, which is crude at 10²¹ per cm³. Phonon drag and polarons are left out, and whether the crystal can be so doped or so heated isn't calculated.", "The remaining notes are on the crystal's structure and ground state.", "The gap in r²SCAN is typically 20 to 30% too narrow, by our tests."], "caution": "Some of these results are doubtful; see the notes after them.", "structure": {"cell": {"a": 7.085, "b": 3.557, "c": 6.691, "beta": 118.87}, "sites": [["Ca", "4e", 0, 0.1578, 0.25], ["O", "8f", 0.1662, 0.3433, 0.0197]], "relaxed_in": "r²SCAN", "starting_structure": "a calculated one from the Open Quantum Materials Database"}, "values": {"net_doping_per_cm3": [1e+18, 1e+19, 1e+20, 1e+21], "seebeck_coefficient_microvolt_per_K": {"300 K": [734, 536, 339, 154], "600 K": [814, 616, 418, 224], "900 K": [858, 660, 461, 265]}, "seebeck_coefficient_with_scattering_by_density_of_states_microvolt_per_K": {"300 K": [680, 481, 286, 110], "600 K": [763, 565, 367, 175], "900 K": [811, 612, 414, 218]}, "seebeck_coefficient_by_axis_microvolt_per_K": {"best conducting": {"300 K": [729, 530, 334, 149], "600 K": [807, 609, 411, 216], "900 K": [850, 652, 453, 257]}, "second": {"300 K": [744, 546, 349, 164], "600 K": [824, 626, 428, 233], "900 K": [869, 670, 472, 276]}, "third": {"300 K": [741, 542, 345, 159], "600 K": [824, 625, 427, 234], "900 K": [867, 668, 470, 274]}}, "conductivity_over_relaxation_time_1e18_per_ohm_m_s": {"300 K": [0.011, 0.11, 1.1, 10], "600 K": [0.009, 0.09, 0.89, 8.5], "900 K": [0.0071, 0.071, 0.71, 6.8]}, "conductivity_over_relaxation_time_by_axis_1e18_per_ohm_m_s": {"best conducting": {"300 K": [0.02, 0.2, 2.0, 19], "600 K": [0.016, 0.16, 1.6, 15], "900 K": [0.012, 0.12, 1.2, 11]}, "second": {"300 K": [0.0076, 0.076, 0.76, 7.5], "600 K": [0.0067, 0.067, 0.67, 6.5], "900 K": [0.0056, 0.056, 0.56, 5.4]}, "third": {"300 K": [0.0053, 0.053, 0.53, 5.1], "600 K": [0.0046, 0.046, 0.45, 4.4], "900 K": [0.0038, 0.038, 0.38, 3.6]}}, "fermi_level_below_the_valence_band_top_eV": {"300 K": [-0.16, -0.1, -0.04, 0.04], "600 K": [-0.37, -0.25, -0.13, 0.0], "900 K": [-0.61, -0.43, -0.26, -0.07]}, "conductivity_mass_in_electron_masses": {"300 K": [2.6, 2.6, 2.6, 2.7], "600 K": [3.1, 3.1, 3.2, 3.3], "900 K": [4.0, 4.0, 4.0, 4.2]}, "seebeck_mass_in_electron_masses": {"300 K": [6.5, 6.5, 6.5, 6.3], "600 K": [6.0, 6.0, 6.0, 5.9], "900 K": [5.6, 5.6, 5.6, 5.5]}, "highest_power_factor_over_relaxation_time_1e10_W_per_m_K2_s": {"300 K": 25, "600 K": 42, "900 K": 48}, "doping_at_that_power_factor_per_cm3": {"300 K": 1e+21, "600 K": 1e+21, "900 K": 1e+21}, "seebeck_coefficient_at_that_power_factor_microvolt_per_K": {"300 K": 154, "600 K": 224, "900 K": 265}, "gap_of_these_bands_eV": 5.29}, "ground_state": {"method": "r²SCAN", "program": "dft", "energy_above_hull_meV_per_atom": 0, "magnetic_order": "none"}, "notes_on_the_results": {"notes": ["The bands are r²SCAN's, corrected by a fit to HSE06's own levels at 73 k-points. Near the edges the fit misses a point that is left out of it by about 6 meV, on average.", "The bands have a gap of 5.29 eV, against a gap of 3.71 eV in r²SCAN with spin–orbit coupling.", "Within 0.3 eV of their top, the valence bands have maxima at the zone-boundary point k = (0.5, 0.5, −0.5) (2 valleys), at Γ (one valley, 0.01 eV lower) and at the zone-boundary point k = (0.5, 0.5, −0.5) (2 valleys, 0.23 eV lower). Here k is in the reciprocal axes of the conventional cell. Valleys with a barrier of under 15 meV between them count as one.", "The highest power factor is sought among the dopings of 10¹⁷ to 10²¹ per cm³ that give the coefficient the carriers' own sign, and leave the Fermi level within 0.5 eV of the gap. At 300, 600 and 900 K it is still rising at one of those limits."]}, "run_times": {"this_property": ["r²SCAN+SOC single point with band energies, 5 runs (6 atoms, 144 k-points): from 9 s (bands at 112 k-points) to 16 s (bands at 269 k-points) on 16 vCPUs (AMD EPYC), summing to 57 s.", "r²SCAN+SOC single point with band energies, 2 runs (6 atoms, 144 k-points): 11 s (bands at 12 k-points) and 15 s (bands at 25 k-points) on 4 vCPUs (AMD EPYC).", "Gaussian-process model of a hybrid's correction to the bands, 3 runs: 3 to 4 s each on 4 vCPUs (AMD EPYC), summing to 10 s.", "HSE06+SOC single point with band energies, 2 runs (6 atoms, 81 k-points, light settings): 22 s (bands at 20 k-points) and 26 s (bands at 28 k-points) on 16 vCPUs (AMD EPYC).", "BoltzTraP2, band interpolation and Boltzmann transport (6 atoms, 6 bands, 706 irreducible k-points): 25 s on 4 vCPUs (AMD EPYC).", "BoltzTraP2, band interpolation and search for valleys (6 atoms, 6 bands, 706 irreducible k-points): 19 s on 4 vCPUs (AMD EPYC).", "Together these used 33 vCPU-minutes."]}}